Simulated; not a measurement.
{"formula": "DyCo2B2", "space_group": "I4/mmm", "property": "shifts of the vibrations at Γ with pressure", "method": {"name": "harmonic modes at Γ, from force constants by perturbation theory in r²SCAN, in cells with 2% less and more volume, with the shape and atoms relaxed", "program": "Our DFT code, with our own scripts for the modes and their slopes", "known_error": "In our only test on a metal, Sb, the slope was nearly twice the measured one, while in 14 insulators without moments, half of 62 measured slopes, all under 10 cm⁻¹ per GPa, were met within 0.4."}, "notes": ["A Grüneisen parameter is −d ln ν/d ln V, and a slope is that times the frequency over the bulk modulus, both at zero pressure and 0 K.", "In our tests, two codes' Grüneisen parameters differed by up to 0.15 for lines above 170 cm⁻¹, and mostly by up to 0.4 for those from 90 to 150, and none under 90 was compared. For a line near 90 cm⁻¹ that pressure softens fast, they were −5.9 and −4.4.", "In our tests on 20 non-magnetic metals in r²SCAN, 1.5 times the k-points along each axis changed the highest line's Grüneisen parameter by 3% or less in 18, and by 10 and 14% in the other two.", "The k-points can move a metal's low modes far: in our tests a denser mesh raised one by half in one metal, and made a large imaginary one real in another.", "Our tests of these vibrations against measurement had no crystal with a partly filled 4f shell in the core.", "The remaining notes are on the crystal's structure and ground state.", "Dy is calculated as trivalent, with its 4f electrons held in the core, so their moment and levels are left out. Its PAW file is pslibrary's, regenerated with an added f projector that was set by agreement with VASP."], "caution": "Some of these results are doubtful; see the notes after them.", "structure": {"cell": {"a": 3.529, "c": 9.35}, "sites": [["Dy", "2a", 0, 0, 0], ["Co", "4d", 0, 0.5, 0.25], ["B", "4e", 0, 0, 0.3464]], "relaxed_in": "r²SCAN", "starting_structure": "a calculated one from the Materials Project"}, "values": {"highest_mode_slope_cm-1_per_GPa": 3.6, "highest_mode_gruneisen_parameter": 0.89, "least_gruneisen_parameter_of_modes_from_50_cm-1": -0.29, "modes": [{"frequency_cm-1": 138, "symmetry": "Eu", "allowed_in": "infrared", "gruneisen_parameter": 2.4, "slope_cm-1_per_GPa": 2.2, "kinetic_energy_and_motion": "Co 48%, Dy 46%"}, {"frequency_cm-1": 178, "symmetry": "A2u", "allowed_in": "infrared", "gruneisen_parameter": 2.41, "slope_cm-1_per_GPa": 2.8, "kinetic_energy_and_motion": "Dy 46%, Co 46%"}, {"frequency_cm-1": 247, "symmetry": "B1g", "allowed_in": "Raman", "gruneisen_parameter": 0.96, "slope_cm-1_per_GPa": 1.6, "kinetic_energy_and_motion": "Co 100%"}, {"frequency_cm-1": 343, "symmetry": "Eg", "allowed_in": "Raman", "gruneisen_parameter": 0.82, "slope_cm-1_per_GPa": 1.9, "kinetic_energy_and_motion": "Co 90%"}, {"frequency_cm-1": 499, "symmetry": "A1g", "allowed_in": "Raman", "gruneisen_parameter": -0.29, "slope_cm-1_per_GPa": -1.0, "kinetic_energy_and_motion": "B 100%"}, {"frequency_cm-1": 533, "symmetry": "A2u", "allowed_in": "infrared", "gruneisen_parameter": 1.07, "slope_cm-1_per_GPa": 3.8, "kinetic_energy_and_motion": "B 85%, Co 15%; stretches Co–B"}, {"frequency_cm-1": 567, "symmetry": "Eu", "allowed_in": "infrared", "gruneisen_parameter": 0.91, "slope_cm-1_per_GPa": 3.4, "kinetic_energy_and_motion": "B 87%; stretches Co–B"}, {"frequency_cm-1": 609, "symmetry": "Eg", "allowed_in": "Raman", "gruneisen_parameter": 0.89, "slope_cm-1_per_GPa": 3.6, "kinetic_energy_and_motion": "B 90%; stretches Co–B"}], "bulk_modulus_GPa": 151, "percent_change_of_axes_for_1_percent_of_volume": {"a": 0.23, "c": 0.54}}, "ground_state": {"method": "r²SCAN", "program": "our DFT code", "energy_above_hull_meV_per_atom": 0, "magnetic_order_without_4f_moments": "none"}, "notes_on_the_results": {"notes": ["If it's really a metal, free electrons largely hide the infrared lines.", "A separate calculation of its harmonic spectrum, by frozen waves, found no imaginary mode at its own wavevectors.", "The remaining notes are on the crystal's structure and ground state.", "Learned potentials relaxed some other structures of this formula and put them higher, and DFT didn't calculate them, so one may still be lower."]}, "run_times": {"this_property": ["Our DFT code, r²SCAN relaxation in a fixed cell, 5 runs (5 atoms, 1,600 k-points): from 11 s (1 step) to 19 s (3 steps) on 4 vCPUs (Intel Xeon), summing to 82 s.", "Our DFT code, r²SCAN DFPT Γ-point phonons with their ground state, 3 runs (5 atoms, 1,600 k-points): 91 s to 2.5 min each on 16 vCPUs, summing to 6.0 min.", "Together these used 1.7 vCPU-hours."]}}